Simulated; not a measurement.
{"formula": "Ag6AuF12", "space_group": "P-1", "property": "relaxed structure and formation energy", "method": {"name": "r²SCAN", "program": "dft", "known_error": "On oxides and halides in our tests, it missed measured formation enthalpies by 0.07 eV per atom and volumes by 1% on average. Its competing phases and elements may have used any of our builds. Put on one zero, their energies agreed within 0.13 meV per atom in nine of ten, but about one magnetic run in fifty ended in another state."}, "notes": ["The values with spin–orbit coupling rest on a further run, with no atom moved and the spins started along c. All the others leave it out.", "The hull is built from a list of measured and predicted phases of these elements, in the same method. Most of those were relaxed by a learned potential and then loosely by DFT, which in a few left the potential's cell as it was.", "In our tests the cohesive energies of 22 transition metals missed by 0.4 eV per atom on average, and a compound carries its elements' errors in proportion.", "A label such as Ag1 counts that element's sites, in the structure's order.", "The formation energy is relative to fcc Ag, fcc Au and F₂ molecules.", "Our list of phases has no other structure of this formula, so none was compared.", "r²SCAN can choose the wrong magnetic order, or give one to a crystal that really has none."], "caution": "Some of these results are doubtful; see the notes after them.", "structure": {"cell": {"a": 6.541, "b": 6.545, "c": 7.154, "alpha": 100.49, "beta": 102.78, "gamma": 97.16}, "sites": [["Ag", "2i", 0.1374, 0.3074, 0.5998], ["Ag", "2i", 0.311, 0.599, 0.1407], ["Ag", "2i", 0.3984, 0.8429, 0.6719], ["Au", "1a", 0, 0, 0], ["F", "2i", 0.0509, 0.8984, 0.6465], ["F", "2i", 0.0541, 0.2914, 0.9715], ["F", "2i", 0.1485, 0.5881, 0.3813], ["F", "2i", 0.305, 0.9887, 0.0739], ["F", "2i", 0.3421, 0.5429, 0.8291], ["F", "2i", 0.4165, 0.1925, 0.5821]], "relaxed_in": "r²SCAN", "before_relaxation": {"source": "a calculated one from the Alexandria database", "space_group": "P-1", "cell": {"a": 6.656, "b": 6.895, "c": 7.223, "alpha": 99.73, "beta": 103.34, "gamma": 97.85}, "sites": [["Ag", "2i", 0.1408, 0.3112, 0.5959], ["Ag", "2i", 0.3051, 0.5993, 0.1343], ["Ag", "2i", 0.3966, 0.8463, 0.663], ["Au", "1a", 0, 0, 0], ["F", "2i", 0.0541, 0.8894, 0.6469], ["F", "2i", 0.0655, 0.2872, 0.9842], ["F", "2i", 0.145, 0.5973, 0.3813], ["F", "2i", 0.3053, 0.9843, 0.0933], ["F", "2i", 0.3463, 0.539, 0.8216], ["F", "2i", 0.4142, 0.1967, 0.5765]]}}, "values": {"formation_energy_eV_per_atom": -1.246, "energy_above_hull_meV_per_atom": 38, "cohesive_energy_eV_per_atom": 2.89, "band_gap_eV": 0.07, "gap_is_direct": false, "least_direct_gap_eV": 0.08, "density_g_per_cm3": 6.15, "volume_Å3_per_atom": 15.23, "magnetic_order": "ferromagnetic", "kind_of_order_is_decided_in_this_method": false, "net_moment_μB_per_formula_unit": 1.0, "formation_energy_with_spin_orbit_eV_per_atom": -1.253, "band_gap_with_spin_orbit_eV": 0.06, "dimensions_of_bonding": 3, "is_polar": false, "nearest_neighbours_Å": {"Au–F": 1.95, "Ag–F": 2.05}, "neighbours": {"Ag1": "7 F (4 at 2.05 to 2.11 and 3 at 2.62 to 2.85 Å)", "Ag2": "7 F at 2.22 to 2.68 Å", "Ag3": "6 F at 2.32 to 2.52 Å", "Au": "6 F (2 at 1.95, 2 at 1.96 and 2 at 2.60 Å) [AuF₄ square]", "F1": "3 Ag (1 at 2.05, 1 at 2.32 and 1 at 2.76 Å, the nearest two 108° apart) and 1 Au at 2.60 Å", "F2": "1 Au at 1.95 Å and 3 Ag (1 at 2.39, 1 at 2.58 and 1 at 2.85 Å)", "F3": "4 Ag (2 at 2.09 to 2.22 and 2 at 2.52 to 2.62 Å, the nearest two 127° apart)", "F4": "1 Au at 1.96 Å and 2 Ag at 2.34 and 2.68 Å", "F5": "4 Ag at 2.11 to 2.54 Å", "F6": "4 Ag (1 at 2.08 and 3 at 2.39 to 2.48 Å)"}, "shortest_distances_of_other_pairs_Å": {"Ag–Ag": 3.53, "Ag–Au": 3.66}, "lowest_mixture_of_other_formulas": [{"formula": "Ag3F4", "space_group": "I-42d", "share_of_atoms": 0.368, "formation_energy_eV_per_atom": -1.241, "structure_is_by_analogy": true}, {"formula": "AgF2", "space_group": "Pbca", "share_of_atoms": 0.316, "formation_energy_eV_per_atom": -1.328, "structure_is_from": "the Materials Project"}, {"formula": "AgAuF4", "space_group": "I4/mcm", "share_of_atoms": 0.316, "formation_energy_eV_per_atom": -1.29, "structure_is_from": "the Materials Project"}], "energy_above_that_mixture_meV_per_atom": 38}, "notes_on_the_results": {"notes": ["DFT reaches this structure both by itself and after a learned potential has taken the relaxation's first steps. No distortion of lower symmetry was looked for, except any that an order of spins or orbitals brings, so the crystal may be unstable against one.", "Another state ties with parallel spins, which are shown by convention.", "Through its 7 F, Ag1 shares edges with 8 Ag and 1 Au, and corners with 2 Ag and 1 Au. Through its 7 F, Ag2 shares edges with 7 Ag and 1 Au, and corners with 3 Ag and 1 Au. Through its 6 F, Ag3 shares edges with 6 Ag, and corners with 3 Ag (Ag–F–Ag 104 to 132°) and 2 Au. Through its 6 F, Au shares edges with 4 Ag, and corners with 8 Ag.", "The magnetic order is undecided, since the lowest states are too close to rank with confidence.", "The band gap is indirect, from the zone-boundary point k = (0.5, 0, 0) to a point near k = (0.03, 0.55, −0.29). Both edges of the gap belong to the majority spin. The least direct gap within one spin lies at a point near k = (0.03, −0.52, 0.3). Here k is in the reciprocal axes of the conventional cell.", "Spin–orbit coupling changes the gap by at most a third, and on average narrows the direct gaps by under a third of the least one, so the bands are taken not to be inverted by it.", "Without a U, the gap in r²SCAN of a compound with moments on an open d shell can be several times too narrow."]}, "run_times": {"relaxation_and_ground_state": ["The learned potential PET-MAD, first guess at the structure, which DFT may not use (19 atoms): 15 s on 4 vCPUs (AMD EPYC).", "r²SCAN single point, 21 runs: from 8 s (19 atoms, 100 k-points, light settings) to 88 s (38 atoms, 168 k-points, spin-polarised) on 16 vCPUs (AMD EPYC), summing to 9.4 min.", "r²SCAN relaxation, 2 runs (19 atoms, spin-polarised): 31 s (48 k-points, 7 steps) and 93 s (144 k-points, 9 steps) on 16 vCPUs (AMD EPYC).", "r²SCAN single point with band energies, 4 runs (19 atoms, spin-polarised): from 25 s (100 k-points, bands at 23 k-points) to 79 s (336 k-points, bands at 83 k-points) on 16 vCPUs (AMD EPYC), summing to 3.9 min.", "r²SCAN+SOC single point with band energies, 2 runs (19 atoms, 100 k-points): 6.9 min (bands at 23 k-points) and 26 min (with a search for the band edges over many further k-points) on 16 vCPUs (AMD EPYC).", "Together these used 13 vCPU-hours."]}}